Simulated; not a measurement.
{"formula": "Ba3Sr2Au", "space_group": "Immm", "property": "orbital make-up of the electronic states", "method": {"name": "r²SCAN, with Löwdin's projections of the states", "program": "our DFT code", "known_error": "In our tests on 61 crystals, our DFT code and VASP agreed within 0.05 eV on a centre and 1 point on a share nine times in ten, but another choice of orbitals often changes a share by 10 to 60% of itself, and typically moves a centre by 0.1 eV, or by 0.3 for an early metal's d and 0.7 for a metal's p."}, "notes": ["Our DFT code projects the states on free atoms' orbitals, made orthogonal by Löwdin's method, and our own script averages over energy, so counts and shares are approximate.", "The values leave out spin–orbit coupling."], "caution": "Some of these results are doubtful; see the notes after them.", "structure": {"cell": {"a": 4.566, "b": 6.455, "c": 22.724}, "sites": [["Ba", "2a", 0, 0, 0], ["Ba", "4i", 0, 0, 0.3975], ["Sr", "4i", 0, 0, 0.2045], ["Au", "2d", 0.5, 0, 0.5]], "relaxed_in": "r²SCAN", "starting_structure": "a calculated one from the Alexandria database"}, "values": {"filled_shells": null, "shares_at_the_fermi_level_percent": null}, "ground_state": {"method": "r²SCAN", "program": "our DFT code", "energy_above_hull_meV_per_atom": 37, "magnetic_order": "ferromagnetic", "kind_of_order_is_decided_in_this_method": false}, "notes_on_the_results": {"notes": ["A run for this analysis departs from the ground state's: a moment differs by 0.33 μB. So one of the two isn't converged, or they are in different states. For that reason its figures, which follow, don't count as the crystal's values. Filled states per atom, of the shells that this analysis covers, with their centre, and in brackets their mean energies around the 10% and the 90% mark: Ba 5p, 6.0 electrons at −14.63 eV (−14.80 to −14.53); Au 5d, 9.8 electrons at −4.98 eV (−5.09 to −4.87). Energies are from the Fermi level, and states are counted down to −12 eV, or −17 for Ba 5p. A shell may have gaps between its marks, and a little weight in a distant band can pull either one far out.", "A run for this analysis departs from the ground state's: a moment differs by 0.33 μB. So one of the two isn't converged, or they are in different states. For that reason its figures, which follow, don't count as the crystal's values. States at the Fermi level, per eV and per atom of each element: Ba 5d 0.690, Sr 4d 0.748 and Au 5d 0.016. So the states there are 45% Ba 5d, 32% Sr 4d and 23% in other orbitals. The d shells of Ba and Sr are wide enough to take in part of their neighbours' states, so their shares can be too high. All the states, of both spins, per eV and atom: 0.773 at the Fermi level. Below it they average 1.004 over 0.3 eV and 0.765 over 1.5 eV, and above it 1.138 and 1.724. Within 1.5 eV of the Fermi level, and averaged over about 0.1 eV, that density is highest (2.22) at +1.00 eV, and stays above half of that from +0.18 to +1.43 eV. It is lowest (0.53) at −1.45 eV.", "The remaining notes are on the crystal's structure and ground state.", "The magnetic order is undecided, since a rougher run with opposed spins, which are slight within the atomic spheres, ended near or below parallel spins and wasn't followed up. DFT often gives a metal weak moments that the real one lacks, so this one's may not be real."]}, "run_times": {"this_property": ["Our DFT code, r²SCAN single point with density of states, 4 runs (6 atoms, 15×15×15 k-mesh for the density of states, spin-polarised): from 2.6 min (8×8×8 k-mesh) to 13 min (12×12×12 k-mesh) on 16 vCPUs (Intel Xeon), summing to 29 min.", "Of these, the runs added for the analysis of the shells (methods run: r²SCAN) used 4.2 vCPU-hours.", "Of these, the runs added for the analysis of the Fermi level (methods run: r²SCAN) used 3.5 vCPU-hours.", "A calculation may also rest on runs that weren't added for it."]}}